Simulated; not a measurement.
{"formula": "CsKCoBr4", "space_group": "P2_1/m", "property": "magnetic ordering temperature, exchange couplings and magnons", "method": {"name": "r²SCAN+U+rVV10 (U = 2.3 eV on Co) fit to collinear orders' energies, with a classical Monte Carlo", "program": "The DFT code and UppASD 6.0.2", "known_error": "On oxides and fluorides with a U it was mostly too low, and came within a quarter of the measured ordering temperature for 7 of 9 in our first test but only 1 of 11 in a second, where it gave 0.1 to 2 times the measured one, and it was far too high for a ferromagnetic iodide."}, "notes": ["These values belong to the calculated collinear order, which may well not be the real one, and another order would have others.", "The couplings are from the energies of collinear orders, with the relaxed crystal held. 14 runs were made, in cells of up to 28 atoms. The k-meshes have 12 to 24 points.", "The model leaves out anisotropy, which can hold a collinear order against a small gain.", "The Curie–Weiss temperature is much rougher than an ordering temperature, and can have the wrong sign where couplings compete.", "A coupling's neighbours are the number of such pairs that an atom of its first site has, on average.", "With the same couplings, quantum spins S would have mean-field and Curie–Weiss temperatures (S + 1)/S times as large as these classical ones.", "With a U the couplings and magnons may still be too strong. Classical spins order too low, which can hide that in the temperature.", "The remaining notes are on the crystal's structure and ground state.", "In our tests on five chlorides and bromides, the gap in r²SCAN with a U was up to 1.5 eV too narrow.", "r²SCAN+U+rVV10 can choose the wrong magnetic order, or give one to a crystal that really has none."], "caution": "Some of these results are doubtful; see the notes after them.", "structure": {"cell": {"a": 6.683, "b": 7.49, "c": 10.308, "beta": 112.81}, "sites": [["Cs", "2e", 0.1805, 0.25, 0.4088], ["K", "2e", 0.3037, 0.25, 0.9668], ["Co", "2e", 0.6746, 0.25, 0.7904], ["Br", "2e", 0.8719, 0.25, 0.0427], ["Br", "2e", 0.8909, 0.25, 0.6518], ["Br", "4f", 0.4463, -0.01, 0.7376]], "relaxed_in": "r²SCAN+U+rVV10 (U = 2.3 eV on Co)", "starting_structure": "a calculated one from the Alexandria database"}, "values": {"neel_temperature_K": null, "mean_field_temperature_K": null, "curie_weiss_temperature_K": -9.0, "model_keeps_the_order": false, "magnon_bandwidth_meV": null, "mean_spins_with_what_they_induce_μB": {"Co": 3.0}, "chief_couplings": [{"pair": "Co–Co", "distance_Å": 6.68, "neighbours": 2, "spins": "half opposed", "J_meV": -0.16}, {"pair": "Co–Co", "distance_Å": 6.68, "neighbours": 2, "spins": "opposed", "J_meV": -0.04}, {"pair": "Co–Co", "distance_Å": 6.78, "neighbours": 2, "spins": "half opposed", "J_meV": -0.27}, {"pair": "Co–Co", "distance_Å": 7.49, "neighbours": 2, "spins": "opposed", "J_meV": -0.7}]}, "ground_state": {"method": "r²SCAN+U+rVV10", "program": "dft", "energy_above_hull_meV_per_atom": 1, "magnetic_order": "antiferromagnetic"}, "notes_on_the_results": {"notes": ["They are fitted to E = −Σ J e·e over pairs of unit vectors, so a positive J favours parallel spins. There are 5 couplings, out to 7.5 Å, which take in those of longer bonds. Of the couplings, 1 is too small to tell from none, and taken as none. The fit misses the energies by 0.01 meV per spin, where those energies span 1.9 meV per spin.", "All of one atom's couplings add up to: Co +1.47 meV. In such a sum each counts as positive where it favours this order. In the model, parallel spins lie 1.9 meV per spin above this order, with the structure held.", "Cooled in UppASD, the model ends in a spiral or canted state, 0.03 meV per spin below this order. That gain is 4.4% of the cooled state's energy. In that state the Co–Co pairs at 6.78 Å that are parallel in this order have a mean cosine of −0.17, and the Co–Co pairs at 6.78 Å that are opposed in this order have a mean cosine of −0.12.", "In a classical Monte Carlo (UppASD) the cooled state orders at 1.8 K, against 5.8 K in mean field. Since that state isn't the collinear order that was calculated, neither of its temperatures is given as a value."]}, "run_times": {"this_property": ["r²SCAN+U+rVV10 single point, 12 runs (28 atoms, 12 k-points, spin-polarised): 9 to 27 s each on 16 vCPUs, summing to 4.0 min.", "r²SCAN+U+rVV10 single point, 2 runs (14 atoms, 24 k-points, spin-polarised): 14 to 43 s each on 4 vCPUs.", "UppASD, classical Heisenberg Monte Carlo temperature scan with the model's ground state (4 spins and 16 couplings per cell, supercells of some thousands of spins): 2.6 min on 16 vCPUs (AMD EPYC).", "Together these used 1.8 vCPU-hours."]}}